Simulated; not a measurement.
{"material": "amorphous SiO₂/largely crystalline HfO₂ with an oxide layer of Be, at 10.9×10¹⁴ cations/cm²", "family": "thinner and thicker dipole layers between amorphous silica and largely crystalline hafnia", "design": {"dopant": "Be", "codopant": null, "share": 50, "cations": 12}, "added_cations_1e14_per_cm2": {"Be": 10.88}, "method": "Learned potentials made this structure. NEP89 quenched the two films, and PET-MAD relaxed them, and then, with every mass set to 25 u, melted the middle of the stack at 5000 K, held it at 3200 K for 4.5 ps, cooled it to 1400 K in 9 ps and then to 100 K, and relaxed it. r²SCAN at 500 eV (PAW, Γ point, dipole correction) then relaxed it for up to 12 steps, towards 0.12 eV/Å. Atoms tagged 0 stayed where the potentials put them, and those tagged 2 moved as one body. The undoped stacks' and crystalline oxides' values were calculated beforehand in the DFT code, with the same PAW files. A threshold shift is the vacuum step of a blank, which is the same stack with a layer of HfO₂, less this stack's. The blank's layer has as many cations as this one. What HSE06 adds to the blank is taken from a blank with eight. No cell was tested for whether bonds still join the silica to the hafnia.", "check_against_measurements": "At this dose the method failed its check. With La, Al and Y, mean shifts from the blank were 0.37 V off, where predicting no shift gives 0.29, though the three came out in the measured order. From the stack with no layer, which wasn't the check's zero, they were 0.20 V off. The measured values were interpolated or scaled from other doses, and the other elements and quantities are unchecked at this one. No measured shift was compared for Be.", "limits": "There is no silicon channel, gate metal or fixed charge, and the layer was put at the interface by hand. The potentials have no explicit long-range electrostatics. PET-MAD's energies favour large dipoles more than r²SCAN's do, so it probably exaggerates differences between layers. The slab's free faces can set its gap. The melt's height is fixed by an assumed volume for each oxide, which the added thickness mostly repeats.", "note": "This is one small glass. Its step scatters from glass to glass by 0.6 to 1.2 V, depending on the layer, so only the mean of many is a prediction. A state's shares are as the DFT code divides it among the atoms, and another division would give other shares.", "zero_of_the_shifts": "The blank only adds HfO₂ to HfO₂, which should shift nothing, yet its vacuum step lies 0.41 ± 0.05 V from that of the stack with no layer, for an unknown cause. So the zero of these shifts is unsure by about that much, and those from the blank were mostly more negative than the measured ones. This layer's mean shift is negative from the blank and positive from the stack with no layer, so the calculation doesn't show which way it moves a threshold.", "threshold_shift_of_all_cells_V": {"mean": -0.054, "standard_error": 0.084, "cells": 128, "mean_from_the_stack_with_no_layer": 0.356}, "r2SCAN": {"vacuum_step_hafnia_less_silica_eV": -2.282, "slab_gap_eV": 3.891, "highest_filled_state_shares": {"Si": 0.04, "O": 0.94, "Hf": 0.0, "Be": 0.02}, "lowest_empty_state_shares": {"Si": 0.0, "O": 0.39, "Hf": 0.6, "Be": 0.01}, "threshold_shift_V": 1.577, "largest_force_left_eV_per_angstrom": 0.075, "dopants": {"Be": {"effective_coordination_number": 3.07, "oxygen_bond_angstrom": 1.556, "share_of_its_oxygens_on_Si": 0.37, "share_of_its_oxygens_on_Hf": 0.73}}, "Si_O_Si_bridges": 42, "oxygens_on_one_Si": 12, "O_O_bonds": 0}, "structure_from_the_learned_potentials": {"cell_angstrom": [10.5, 10.5, 28.0], "elements": "Si Si O O Si O Si O O O O O Si O O O Si O O O O Si O O Si O O O O O Si O O O O O O Si O O Si O O O Si O O O O O O Si O Si O O O Si O Si Si O Si Si Si Si Si O Si O Si O O O O Hf O Hf O O Hf O O Hf Hf Hf O Hf Hf O Hf O O O O O O O O Hf Hf O O O Hf Hf O Hf O O O O O Hf O O Hf Hf O O O Hf O O O O O Hf O O O Hf Hf O O O O Hf Hf Hf O O O O Be O Be O Be O O O Be Be O O O O Be O Be Be O Be Be O Be Be", "tags": "111011001010100101001111001110011000111011100111001000000111101000000110222122221111121121111222212122212212221121122211112111211122212211212121111111111111111111111111", "positions_angstrom": [[1.645, 7.266, 13.831], [9.532, 3.63, 11.5], [9.513, 7.82, 9.867], [8.092, 8.083, 7.711], [0.119, 2.464, 9.016], [6.707, 9.846, 13.806], [3.524, 4.917, 7.736], [3.116, 3.634, 6.792], [0.207, 0.048, 12.304], [4.098, 6.416, 5.245], [4.256, 3.372, 11.388], [0.769, 2.7, 5.816], [0.806, 0.689, 13.715], [2.774, 8.664, 6.215], [2.64, 6.227, 7.378], [7.621, 1.356, 9.641], [5.498, 5.743, 5.877], [0.049, 3.541, 10.224], [1.29, 6.825, 5.289], [4.812, 10.078, 5.809], [3.619, 8.523, 10.374], [4.359, 4.817, 10.595], [10.242, 4.319, 12.77], [3.667, 0.71, 10.681], [6.309, 0.128, 6.003], [5.06, 5.32, 7.383], [5.134, 8.095, 12.485], [3.81, 6.074, 11.446], [3.408, 4.62, 9.302], [6.863, 2.955, 7.446], [2.055, 2.389, 6.772], [5.224, 2.138, 9.26], [2.47, 8.084, 12.674], [10.346, 6.828, 7.63], [1.585, 2.335, 8.33], [8.13, 5.674, 8.724], [1.018, 2.246, 13.68], [6.913, 0.332, 10.714], [6.019, 1.319, 11.673], [6.619, 6.899, 5.821], [9.674, 0.681, 11.23], [10.285, 1.011, 9.756], [7.382, 7.042, 10.982], [3.594, 10.123, 8.244], [2.75, 7.057, 5.984], [8.226, 4.482, 11.095], [5.889, 5.046, 10.145], [5.817, 9.862, 9.992], [6.418, 1.572, 5.244], [9.166, 7.465, 5.389], [8.318, 10.056, 11.212], [3.431, 10.082, 6.637], [10.021, 4.987, 5.878], [7.791, 7.989, 6.104], [2.642, 0.963, 6.274], [6.151, 4.342, 5.27], [6.517, 0.387, 7.588], [3.735, 7.668, 11.76], [0.178, 6.891, 13.366], [4.152, 9.921, 9.774], [4.733, 1.943, 10.816], [9.66, 3.036, 7.799], [7.407, 5.601, 10.244], [9.029, 7.041, 8.55], [10.364, 6.546, 6.019], [6.956, 3.012, 5.813], [6.589, 1.735, 8.473], [8.534, 3.008, 5.417], [9.867, 3.431, 6.224], [9.102, 2.073, 11.854], [5.974, 8.351, 13.812], [7.341, 9.453, 5.55], [5.868, 7.376, 22.75], [8.26, 9.125, 20.743], [3.061, 0.376, 22.698], [2.836, 4.597, 15.383], [5.539, 2.126, 20.939], [9.677, 0.372, 21.228], [5.868, 0.376, 22.75], [3.011, 9.127, 20.741], [0.085, 7.358, 17.097], [4.341, 0.302, 19.178], [2.223, 2.931, 16.704], [0.403, 0.22, 17.614], [0.439, 3.827, 17.355], [7.012, 9.125, 22.328], [3.859, 7.274, 18.971], [8.304, 2.125, 18.67], [4.426, 7.376, 21.224], [2.682, 6.059, 14.139], [3.034, 9.37, 18.615], [10.104, 0.294, 14.874], [1.508, 8.137, 15.292], [5.539, 5.625, 20.938], [3.01, 2.127, 20.741], [0.619, 0.373, 22.754], [3.01, 5.629, 20.741], [1.146, 8.726, 18.119], [8.309, 3.877, 22.702], [7.98, 5.569, 18.371], [1.764, 5.623, 22.328], [5.868, 3.877, 22.752], [0.289, 9.124, 20.94], [9.198, 7.496, 15.705], [7.013, 5.625, 22.329], [1.764, 2.124, 22.328], [3.92, 3.124, 14.698], [7.013, 2.125, 22.329], [0.618, 3.874, 22.756], [3.059, 3.876, 22.697], [6.984, 6.087, 16.558], [7.728, 0.866, 15.458], [8.26, 2.127, 20.744], [5.359, 7.162, 17.158], [9.392, 0.31, 19.162], [3.06, 7.376, 22.7], [9.676, 7.374, 21.229], [4.427, 3.877, 21.224], [2.301, 10.449, 16.665], [5.048, 0.342, 15.386], [9.403, 3.88, 19.094], [2.972, 5.353, 18.694], [0.288, 5.624, 20.942], [5.044, 8.103, 15.136], [1.663, 3.681, 19.044], [9.334, 7.231, 18.754], [0.288, 2.124, 20.944], [3.559, 1.621, 15.882], [4.431, 4.051, 19.11], [9.896, 1.993, 17.325], [0.62, 7.374, 22.753], [1.765, 9.122, 22.327], [9.676, 3.873, 21.229], [1.668, 0.75, 19.021], [8.309, 7.376, 22.703], [8.309, 0.374, 22.701], [6.73, 7.37, 18.728], [7.866, 9.166, 18.531], [4.428, 0.377, 21.226], [8.358, 9.291, 15.207], [5.538, 9.127, 20.938], [6.911, 0.549, 18.523], [8.26, 5.628, 20.743], [4.011, 5.576, 16.865], [5.4, 3.346, 18.147], [4.914, 2.088, 17.381], [5.408, 0.909, 18.278], [1.336, 5.8, 17.529], [2.116, 9.556, 15.36], [9.322, 3.006, 14.981], [9.304, 5.053, 16.886], [2.211, 0.058, 14.219], [7.956, 6.532, 15.176], [9.056, 1.559, 15.2], [4.453, 9.014, 17.283], [6.938, 3.652, 18.286], [9.35, 9.44, 17.116], [7.38, 7.63, 14.156], [8.407, 8.118, 10.792], [6.876, 9.023, 16.632], [5.27, 9.452, 16.044], [2.006, 2.204, 19.51], [0.819, 4.428, 15.296], [8.968, 4.426, 15.404], [9.778, 5.678, 13.443], [8.567, 5.4, 14.353], [6.415, 0.56, 14.74], [0.16, 3.432, 14.131]]}, "structure_after_r2SCAN": {"cell_angstrom": [10.5, 10.5, 28.0], "elements": "Si Si O O Si O Si O O O O O Si O O O Si O O O O Si O O Si O O O O O Si O O O O O O Si O O Si O O O Si O O O O O O Si O Si O O O Si O Si Si O Si Si Si Si Si O Si O Si O O O O Hf O Hf O O Hf O O Hf Hf Hf O Hf Hf O Hf O O O O O O O O Hf Hf O O O Hf Hf O Hf O O O O O Hf O O Hf Hf O O O Hf O O O O O Hf O O O Hf Hf O O O O Hf Hf Hf O O O O Be O Be O Be O O O Be Be O O O O Be O Be Be O Be Be O Be Be", "tags": "111011001010100101001111001110011000111011100111001000000111101000000110222122221111121121111222212122212212221121122211112111211122212211212121111111111111111111111111", "positions_angstrom": [[1.446, 7.05, 13.752], [9.456, 3.495, 11.456], [9.501, 7.81, 9.873], [8.092, 8.083, 7.711], [0.109, 2.414, 8.985], [6.539, 9.637, 13.763], [3.524, 4.917, 7.736], [3.116, 3.634, 6.792], [0.179, -0.081, 12.15], [4.098, 6.416, 5.245], [4.249, 3.328, 11.391], [0.769, 2.7, 5.816], [0.661, 0.477, 13.626], [2.774, 8.664, 6.215], [2.64, 6.227, 7.378], [7.588, 1.295, 9.65], [5.498, 5.743, 5.877], [0.028, 3.437, 10.235], [1.29, 6.825, 5.289], [4.812, 10.078, 5.809], [3.469, 8.499, 10.35], [4.329, 4.76, 10.576], [10.127, 4.128, 12.772], [3.629, 0.68, 10.681], [6.309, 0.128, 6.003], [5.06, 5.32, 7.383], [4.943, 7.998, 12.415], [3.688, 5.996, 11.387], [3.393, 4.553, 9.28], [6.863, 2.955, 7.446], [2.055, 2.389, 6.772], [5.222, 2.117, 9.269], [2.265, 7.906, 12.618], [10.346, 6.828, 7.63], [1.585, 2.335, 8.33], [8.13, 5.674, 8.724], [0.898, 2.033, 13.723], [6.851, 0.252, 10.687], [5.984, 1.24, 11.667], [6.619, 6.899, 5.821], [9.62, 0.565, 11.111], [10.234, 0.934, 9.649], [7.395, 6.97, 11.016], [3.594, 10.123, 8.244], [2.75, 7.057, 5.984], [8.176, 4.374, 11.038], [5.853, 5.039, 10.145], [5.746, 9.781, 9.992], [6.418, 1.572, 5.244], [9.166, 7.465, 5.389], [8.256, 9.952, 11.155], [3.431, 10.082, 6.637], [10.021, 4.987, 5.878], [7.791, 7.989, 6.104], [2.642, 0.963, 6.274], [6.151, 4.342, 5.27], [6.517, 0.387, 7.588], [3.547, 7.578, 11.69], [-0.037, 6.709, 13.299], [4.083, 9.877, 9.777], [4.71, 1.897, 10.813], [9.66, 3.036, 7.799], [7.388, 5.555, 10.23], [9.029, 7.041, 8.55], [10.364, 6.546, 6.019], [6.956, 3.012, 5.813], [6.589, 1.735, 8.473], [8.534, 3.008, 5.417], [9.867, 3.431, 6.224], [9.048, 1.93, 11.791], [5.791, 8.148, 13.739], [7.341, 9.453, 5.55], [5.593, 7.1, 22.669], [7.985, 8.849, 20.662], [2.785, 0.099, 22.617], [2.65, 4.336, 15.257], [5.264, 1.85, 20.858], [9.402, 0.096, 21.147], [5.592, 0.1, 22.67], [2.736, 8.85, 20.66], [-0.144, 7.108, 17.024], [4.09, 0.028, 19.098], [2.039, 2.726, 16.605], [0.17, -0.042, 17.582], [0.214, 3.567, 17.254], [6.736, 8.849, 22.247], [3.599, 7.006, 18.901], [8.059, 1.858, 18.574], [4.151, 7.099, 21.143], [2.469, 5.828, 14.043], [2.797, 9.084, 18.534], [9.878, 0.044, 14.68], [1.305, 7.895, 15.231], [5.264, 5.349, 20.857], [2.735, 1.85, 20.66], [0.343, 0.096, 22.673], [2.735, 5.352, 20.66], [0.903, 8.466, 18.061], [8.033, 3.6, 22.621], [7.727, 5.29, 18.274], [1.488, 5.346, 22.248], [5.592, 3.6, 22.671], [0.013, 8.848, 20.86], [8.958, 7.235, 15.65], [6.738, 5.348, 22.248], [1.488, 1.847, 22.248], [3.74, 2.852, 14.604], [6.737, 1.848, 22.248], [0.343, 3.597, 22.676], [2.784, 3.599, 22.616], [6.739, 5.834, 16.45], [7.542, 0.643, 15.428], [7.985, 1.85, 20.663], [5.116, 6.898, 17.056], [9.131, 0.035, 19.086], [2.785, 7.1, 22.619], [9.4, 7.097, 21.148], [4.152, 3.6, 21.143], [2.053, 10.21, 16.609], [4.853, 0.095, 15.337], [9.135, 3.618, 19.021], [2.721, 5.081, 18.609], [0.013, 5.347, 20.861], [4.852, 7.865, 15.05], [1.415, 3.388, 18.956], [9.066, 6.977, 18.661], [0.012, 1.848, 20.863], [3.323, 1.356, 15.769], [4.175, 3.774, 19.028], [9.699, 1.73, 17.276], [0.344, 7.097, 22.672], [1.489, 8.846, 22.247], [9.401, 3.597, 21.148], [1.425, 0.464, 18.991], [8.034, 7.1, 22.622], [8.034, 0.098, 22.62], [6.463, 7.096, 18.638], [7.628, 8.889, 18.436], [4.152, 0.101, 21.145], [8.158, 9.05, 15.134], [5.263, 8.85, 20.857], [6.661, 0.283, 18.456], [7.985, 5.351, 20.663], [3.748, 5.324, 16.773], [5.146, 3.066, 18.068], [4.664, 1.81, 17.315], [5.162, 0.631, 18.197], [1.047, 5.548, 17.535], [1.902, 9.315, 15.309], [9.14, 2.76, 14.911], [9.033, 4.751, 16.795], [2.043, -0.182, 14.17], [7.732, 6.288, 15.095], [8.856, 1.304, 15.053], [4.207, 8.748, 17.189], [6.678, 3.382, 18.21], [9.13, 9.192, 17.028], [7.182, 7.404, 14.08], [8.392, 8.071, 10.805], [6.651, 8.78, 16.563], [5.066, 9.199, 15.982], [1.78, 1.926, 19.413], [0.618, 4.239, 15.251], [8.708, 4.161, 15.309], [9.591, 5.474, 13.408], [8.349, 5.161, 14.268], [6.227, 0.339, 14.713], [-0.009, 3.216, 14.103]]}, "run_times": ["melt and quench of 2 cells with the learned potential PET-MAD, 64 runs (168 atoms): 2,757 to 4,748 s each on 4 vCPUs (AMD EPYC, Intel Xeon).", "r²SCAN relaxation, 128 runs (168 atoms): 110 to 756 s each on 16 vCPUs (AMD EPYC, Intel Xeon).", "HSE06 single point, 4 runs (168 atoms): 396 to 638 s each on 16 vCPUs (AMD EPYC, Intel Xeon)."]}